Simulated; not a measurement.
{"formula": "Fe4AlSi3", "space_group": "P4/mmm", "property": "phonon-limited electrical resistivity", "method": {"name": "An attempt at harmonic phonons and their coupling to the electrons by linear response in r²SCAN, without spin–orbit coupling, and then at the Boltzmann equation, whose result our own script scales to the converged plasma energy", "program": "dft"}, "notes": ["The DFT code relaxed the crystal again in r²SCAN, where its volume is the same. Linear response gave its harmonic phonons and their coupling to the electrons, on a mesh that stands for a supercell 11 Å wide. The electrons' smearing of 0.4 eV, with which the phonons were calculated, can hide a weak charge-density wave. For the sums over the Fermi surface, the phonons and their coupling were interpolated onto a much denser mesh.", "The remaining notes are on the crystal's structure and ground state.", "r²SCAN puts the magnetic metals Cr, Fe and Co too low in energy beside many of their compounds, so one that has been made can seem unstable, most of all where that element is among its competing phases."], "caution": "Some of these results are doubtful; see the notes after them.", "structure": {"cell": {"a": 3.883, "c": 5.505}, "sites": [["Fe", "4i", 0, 0.5, 0.2576], ["Al", "1a", 0, 0, 0], ["Si", "1b", 0, 0, 0.5], ["Si", "1c", 0.5, 0.5, 0], ["Si", "1d", 0.5, 0.5, 0.5]], "relaxed_in": "r²SCAN", "starting_structure": "a calculated one from the Alexandria database"}, "values": {"resistivity_300K_microohm_cm": null}, "ground_state": {"method": "r²SCAN", "program": "dft", "energy_above_hull_meV_per_atom": 1, "magnetic_order": "none"}, "notes_on_the_results": {"notes": ["No value is given. Its Fermi surface has features that are too fine for the mesh. There were 2 runs, in which the phonons' mesh, the k-points and the Fermi surface's mesh stood for supercells of the following widths. At 11, 33 and 88 Å, the Fermi surface wasn't well resolved, and λ was 0.082. At 11, 33 and 132 Å, the Fermi surface wasn't well resolved, and λ was 0.083. No larger mesh was tried, by our limits on a calculation's memory and time.", "The run's numbers follow all the same. They may be far off.", "By the Boltzmann equation, phonons give a perfect crystal 4.11 μΩ cm at 300 K, as the inverse of its mean conductivity. It is 3.95 in the plane of a and b, and 4.47 along c.", "Carriers, in r²SCAN: a plasma energy of 4.64 eV, 0.23 states per eV per atom at the Fermi level, and a root mean square speed of 0.61 × 10⁶ m/s. The plasma energy is a root mean square over directions. It is 4.75 in the plane of a and b, and 4.40 along c. The density of states is averaged over much less than 0.1 eV, and a mean over that range differs from it.", "Scattering: λ = 0.08, and λ_tr = 0.07 with each collision counted by how much it turns the current. Half of λ_tr comes from phonons under 36.5 meV. The lifetime, by Drude's formula, is 55.4 fs.", "In μΩ cm, the resistivity is 1207 λ_tr over the square of the plasma energy in eV, times 0.84 for how fully 300 K excites the phonons, and times 1.17 for the rest: the current favours the states that scatter least, and the bands change within kT of the Fermi level. With only the temperature and the phonons' excitation changed, as in Ziman's formula, it rises by 0.444% per K at 300 K, and falls to 0.26 μΩ cm at 77 K, where that formula errs high. Half of the resistivity at 77 K comes from phonons under 22.5 meV.", "The mean free path, weighted by the current, is 43.1 nm. A square wire 8 nm wide along c, the best of three directions at right angles, would have 18.4 μΩ cm, if its walls scatter every electron diffusely. Wires in other directions may differ: in our two tests on cubic metals, they gave up to 7% more in NiAl, and about twice as much in ReO₃.", "By Drude's formula, the resistivity is scaled from the plasma energy on the Fermi surface's mesh to the converged one. The mean free path isn't scaled, and its change with the mesh isn't given. With an eighth of the points on the mesh for the Fermi surface, the resistivity comes out within 1%, and the wire's differs by under 1%. The density of states on the mesh for the Fermi surface is 13% below the converged one, so λ is probably about as much too low. The figure that is given for the states at the Fermi level is the converged one, and not the mesh's. These numbers are from the run at 11, 33 and 132 Å. At q = (0.5, 0, 0), q = (0.5, 0, 0.5), q = (0.5, 0.5, 0) and q = (0.5, 0.5, 0.5) in the reciprocal axes of the cell that is given, where a distortion would double the primitive cell, the phonons are merely interpolated, so an instability there could be missed."], "on_the_method": {"known_error": "In our tests it gave 0.35 to 1.6 times the measured resistivities of 37 compounds, and typically 0.85 times. Those runs had passed the checks that this one failed."}}, "run_times": {"this_property": ["r²SCAN single point, 2 runs (8 atoms): 2 s (100 k-points) and 16 s (972 k-points) on 4 vCPUs (AMD EPYC).", "r²SCAN relaxation (8 atoms, 490 k-points, 3 steps): 29 s on 4 vCPUs (AMD EPYC 7571).", "r²SCAN DFPT electron–phonon coupling with its ground state, Boltzmann resistivity and Eliashberg equations, 2 runs (8 atoms, 486 k-points, 18-point q-mesh): 11 min (9,216-point fine k- and q-mesh) and 19 min (31,104-point fine k- and q-mesh) on 60 vCPUs (Intel Xeon).", "Together these used 30 vCPU-hours."]}}